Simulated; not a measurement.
{"formula": "C24H16Cl4Hg2N6", "space_group": "P-1", "property": "effective masses", "method": {"name": "r²SCAN+rVV10 without spin–orbit coupling or phonons, as the bare bands' conductivity masses, averaged over each edge's carriers at 300 K", "program": "The DFT code and BoltzTraP2 26.3.1"}, "notes": ["A carrier's mass is the harmonic mean over directions.", "The distance to the next band is the least at one k-point, among the states within 0.1 eV of the edge.", "Values are capped at 50 mₑ. A heavier mass is only rough, and the interpolation's noise can make it far too light.", "Coordinates of k are in the reciprocal axes of the conventional cell.", "The remaining notes are on the crystal's structure and ground state.", "In a crystal of molecules, the gap in r²SCAN+rVV10 was typically 35 to 45% narrower than by G₀W₀ in our tests."], "caution": "The crystal's structure or ground state is in some doubt; see the notes after the results.", "values": {"electron_mass_mₑ": 4.7, "electron_masses_by_direction_mₑ": {"at 10° from a": 1.9, "at 19° from [110]": 11, "normal to the ab plane": "over 50"}, "electron_density_of_states_mass_mₑ": 5.6, "effective_density_of_conduction_states_at_300_K_per_cm3": 3.3e+20, "conduction_bottom_at": "zone-boundary point k = (0.5, 0, −0.5)", "distance_to_the_next_conduction_band_eV": 0.28, "hole_mass_mₑ": 4.9, "hole_masses_by_direction_mₑ": {"at 15° from [111]": 2.3, "at 20° from [1−11]": 8.8, "at 23° from [10−1]": 18}, "hole_density_of_states_mass_mₑ": 6.9, "effective_density_of_valence_states_at_300_K_per_cm3": 4.5e+20, "valence_top_at": "zone-boundary point k = (0.5, 0, 0)", "distance_to_the_next_valence_band_eV": 0.02}, "structure": {"cell": {"a": 6.857, "b": 9.273, "c": 10.656, "alpha": 110.76, "beta": 98.76, "gamma": 101.59}, "sites": [["Hg", "2i", -0.0049, 0.4056, 0.2852], ["C", "2i", 0.1071, 0.0505, 0.1328], ["C", "2i", 0.1493, 0.9285, 0.0247], ["C", "2i", 0.1973, 0.1044, 0.2831], ["C", "2i", 0.2078, 0.9932, 0.3421], ["C", "2i", 0.2803, 1.0494, 0.4845], ["C", "2i", 0.3261, 0.3156, 0.4945], ["C", "2i", 0.3228, 0.8572, 0.0377], ["C", "2i", 0.3454, 0.2138, 0.5617], ["C", "2i", 0.3429, 0.1361, 0.8504], ["C", "2i", 0.4652, 0.6538, 0.9351], ["C", "2i", 0.3583, 0.2803, 0.9572], ["C", "2i", 0.4981, 0.9354, 0.1464], ["N", "2i", 0.0368, 0.8815, 0.8965], ["N", "2i", 0.2497, 0.2627, 0.3584], ["N", "2i", 0.31, 0.7194, 0.9329], ["H", "2i", 0.1604, 0.8654, 0.2788], ["H", "2i", 0.286, 0.9644, 0.5325], ["H", "2i", 0.2074, 0.0767, 0.7652], ["H", "2i", 0.3704, 0.4448, 0.5514], ["H", "2i", 0.2377, 0.3405, 0.9602], ["H", "2i", 0.4121, 0.2637, 0.672], ["H", "2i", 0.4494, 0.5436, 0.8472], ["H", "2i", 0.5156, 0.052, 0.2259], ["Cl", "2i", 0.207, 0.6904, 0.5791], ["Cl", "2i", 0.17, 0.5734, 0.189]], "relaxed_in": "r²SCAN+rVV10", "starting_structure": "a measured one from the Crystallography Open Database"}, "ground_state": {"method": "r²SCAN+rVV10", "program": "dft", "energy_above_hull_meV_per_atom": 281, "magnetic_order": "none"}, "notes_on_the_results": {"notes": ["The conduction band comes within 0.02 eV of its bottom at the zone-boundary point k = (0.5, 0, 0) too.", "Electrons, whose edge lies at the zone-boundary point k = (0.5, 0, −0.5): 1.85 mₑ at 10° from a, 11.4 at 19° from [110] and 220 normal to the ab plane, with a harmonic mean of 4.73. Their band comes within 0.02 eV of that edge at the zone-boundary point k = (0.5, 0, 0), where the gap counts as direct. Their density-of-states mass, with all bands and valleys, is 5.59 mₑ. At the edge's own wavevector, the next band lies 0.44 eV higher. Among the states within 0.1 eV of the edge, that vertical distance falls to about 0.28 eV.", "The remaining notes are on the crystal's structure and ground state.", "The crystal's relaxation moved far from the starting structure.", "Its volume ends 6% smaller than in the measured structure from which it began. The calculation leaves out thermal and zero-point expansion."], "on_the_method": {"known_error": "We have no test on crystals of molecules or on bands as narrow as its electrons' and holes', whose masses depend strongly on the functional, and whose real carriers often hop as small polarons."}}, "run_times": {"this_property": ["r²SCAN+rVV10 single point with band energies, 6 runs (52 atoms, 24 k-points): from 14 s (bands at 1 k-point) to 2.3 min (bands at 297 k-points) on 16 vCPUs, summing to 6.6 min.", "BoltzTraP2, band interpolation and Boltzmann transport (52 atoms, 6 bands, 528 irreducible k-points): 4 s on 4 vCPUs (Intel Xeon).", "Together these used 1.8 vCPU-hours."]}}